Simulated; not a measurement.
{"formula": "AgHf(BO3)2", "space_group": "C2/c", "property": "refractive index and optical absorption", "method": {"name": "r²SCAN by independent particles, moved to HSE06's gap, without excitons, local fields, phonons or spin–orbit coupling", "program": "dft", "known_error": "We have no test on magnets, and in our tests on 54 other crystals with direct gaps over 1.2 eV, it missed the refractive index measured below the gap by 3% on average."}, "notes": ["The onsets share the error of HSE06's gap. We have no test on such magnets, and in our tests on 44 magnetic insulators of 3d metals HSE06 missed the measured gap by 0.7 eV on average.", "The remaining notes are on the crystal's structure and ground state.", "r²SCAN can choose the wrong magnetic order, or give one to a crystal that really has none."], "caution": "Some of these results are doubtful; see the notes after them.", "values": {"refractive_index_at_long_wavelengths": 2.22, "electronic_permittivity": 4.99, "refractive_index_at_589_nm": 2.13, "refractive_index_at_589_nm_by_polarisation": {"at 24° from c": 1.37, "along b": 2.35, "at 43° from a": 2.67}, "birefringence_at_long_wavelengths": 0.564, "birefringence_at_589_nm": 1.301, "abbe_number": null, "onset_of_direct_absorption_at_1_per_μm_eV": 1.89, "onset_above_band_gap_eV": 0.07, "onset_of_direct_absorption_at_10_per_μm_eV": 1.91, "direct_absorption_at_589_nm_per_μm": 16, "efficiency_of_an_ideal_solar_cell_0.5_μm_thick_by_direct_absorption_percent": 23.7}, "structure": {"cell": {"a": 7.279, "b": 9.804, "c": 6.509, "beta": 109.4}, "sites": [["Ag", "4e", 0, 0.0906, 0.25], ["Hf", "4e", 0, 0.5672, 0.25], ["B", "8f", 0.2429, 0.3395, 0.254], ["O", "8f", 0.0877, 0.3974, 0.0915], ["O", "8f", 0.1767, 0.0672, 0.5843], ["O", "8f", 0.2082, 0.2927, 0.7563]], "relaxed_in": "r²SCAN", "starting_structure": "a calculated one from the Alexandria database"}, "ground_state": {"method": "r²SCAN", "program": "dft", "energy_above_hull_meV_per_atom": 95, "magnetic_order": "antiferromagnetic"}, "notes_on_the_results": {"notes": ["Every transition is moved up by 1.23 eV, which makes the least direct gap 1.89 eV, as in HSE06. The band gap in HSE06 is 1.82 eV, and without phonons nothing is absorbed between the two.", "The transition across r²SCAN's least direct gap is weak: its Kane energy 2|p|²/m is 0.05 eV, as a mean over polarisations. No transition at that point up to 3.0 eV higher has a mean Kane energy of 1 eV. But absorption is strong just above that gap, so the transition across the least direct gap doesn't describe the edge.", "Up to 9 eV, the mean ε₂, smoothed by 0.1 eV, has 5 peaks, of which the lowest in energy and the most prominent are 4.3 at 2.0 eV, 5.0 at 2.5 eV, 5.1 at 3.0 eV and 3.8 at 8.4 eV.", "Light of 589 nm lies above the direct gap, so the index there is the real part of a complex one, which we haven't tested and which can change fast with the wavelength. The mean index doesn't rise from 656 nm to 486, where it is 3.30 and 2.27, so it has no Abbe number.", "The mean indices, the absorption, its onsets and the efficiency are from n and k averaged over the three principal polarisations, whose permittivities are the eigenvalues of the complex tensor. The electronic permittivity is the mean of those eigenvalues in the static limit, and so needn't be the mean index squared. At 589 nm the three polarisations have indices of 1.47, 2.35 and 2.58, and coefficients 4πk/λ of 32, 9.4 and 7.4 per μm. The principal polarisations aren't all linear here, so their indices differ from those of linear ones, which give the birefringence. Where the polarisations differ much, a real film or powder can be far from their mean, depending on its grains' size and orientation. Strong transitions at lower photon energies push at least one polarisation's ε₁ near or below zero there. Local fields and those transitions' lifetimes would move and weaken that resonance, so the values at this wavelength are only rough.", "Sunlight (AM1.5G) offers 19.2 mA/cm² above the band gap of 1.82 eV, of which a film 500 nm thick on a mirror, with no reflection at its front, absorbs 17.0 by direct transitions. With only the radiative loss of a perfect absorber with that gap, a film's efficiency would be 23.7%. That is as uncertain as the absorption near the edge.", "The shift exceeds the gap that it corrects, so the strength of the absorption near the edge is uncertain. Where that absorption is strong, the index is uncertain too, even at long wavelengths. In a magnet one shift for all transitions is crude, and those within an ion's own shell, which colour many such crystals, are missing.", "The remaining notes are on the crystal's structure and ground state.", "Without a U, the gap in r²SCAN of a compound with moments on an open d shell can be several times too narrow."]}, "run_times": {"this_property": ["HSE06 single point with band energies (40 atoms, 20 k-points, bands at 9 k-points, spin-polarised): 83 s on 32 vCPUs (AMD EPYC).", "r²SCAN single point with independent-particle optics (40 atoms, 90 k-points, 297 bands, k·p interpolation between the k-points, spin-polarised): 2.7 min on 16 vCPUs (AMD EPYC).", "r²SCAN single point with independent-particle optics (40 atoms, 90 k-points, 1 k-point for the optics, 69 empty bands, spin-polarised): 65 s on 16 vCPUs (AMD EPYC).", "Together these used 1.8 vCPU-hours."]}}